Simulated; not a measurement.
{"formula": "Bi2O3", "space_group": "P-42_1c", "property": "point defect", "of": {"defect": "F on O's site", "site": ["O", "8e", 0.1794, 0.2111, 0.5467]}, "method": {"name": "HSE06 supercell at one k-point, with the atoms held where r²SCAN left them after a search in PBEsol, and corrected for its size", "program": "VASP 6.6.1, with our DFT code for the band gap and the permittivities, and pydefect 0.10.1 for the correction", "known_error": "Twenty donors' levels were 0.13 eV from measured ones on average, but the eight deeper than 0.1 eV were 0.3 off and the worst 1.2."}, "notes": ["Charges from +1 to −1 were calculated, in a supercell of 60 atoms whose images lie 9.7 Å apart. There, at one mean-value k-point, away from Γ, VASP relaxed eleven defect structures with PBEsol, and then, with r²SCAN, the best at each charge that the defect held. A relaxation stops, often at its first step in the second functional, once it is predicted to gain under 4 meV more in the first or 8 meV in the second, and that gain is counted. One that runs out of steps may have up to 50 meV left. The size correction (after Kumagai and Oba) uses a static permittivity of 19 to 42 by axis. Of two sites it is on the one that is lowest at a charge of +1, by 0.92 eV in PBEsol. Its other charges were started only there, and on another site its levels may differ.", "Only the nearest neighbours are listed, so longer bonds may be left out.", "A shallow level's depth isn't the hybrid's own, since the model takes its mass and permittivity from the study in r²SCAN. In such a compound of Bi, HSE06's gap may be too wide as well as too narrow, and the levels' depths err with it.", "The remaining notes are on the crystal's structure and ground state.", "A real form can lie above another if it is made at high pressure or temperature. DFT can also misrank two forms, as r²SCAN puts rutile above anatase, and hcp Co above bcc.", "With spin–orbit coupling a gap in r²SCAN is usually too narrow, so it needn't be nearer the real one than the gap without."], "caution": "Some of these results are doubtful; see the notes after them.", "values": {"host_band_gap_eV": 2.68, "stable_charges": [1, 0], "transition_levels": [{"charges": "+1/0", "above_valence_band_eV": 2.68, "below_conduction_band_eV": 0.0, "kind": "shallow donor"}]}, "structure": {"cell": {"a": 7.851, "c": 5.637}, "sites": [["Bi", "8e", 0.0271, 0.2586, 0.243], ["O", "4d", 0, 0.5, 0.4018], ["O", "8e", 0.1794, 0.2111, 0.5467]], "relaxed_in": "r²SCAN", "starting_structure": "a measured one from the Crystallography Open Database"}, "ground_state": {"method": "r²SCAN", "program": "our DFT code", "energy_above_hull_meV_per_atom": 8, "magnetic_order": "none"}, "notes_on_the_results": {"notes": ["VASP then ran HSE06 on two of the defect's structures and on the perfect cell, with the atoms held. Those are the states that were stable in r²SCAN or might become so, and the hybrid hasn't tested any other charge. The valence-band top is the perfect cell's highest level, moved by r²SCAN's step from its k-point to the true top, and the gap of 2.7 eV is HSE06's by our DFT code. These values leave out spin–orbit coupling, which narrows the ground state's gap by 0.17 eV.", "As the Fermi level rises through the gap, the defect's charge goes from +1 to 0. (+1/0) is shallow: no deeper state of its electron was found, and a hydrogen-like model with a calculated band mass of 0.35 free-electron masses binds it by under 0.01 eV. No negative state was found to be stable in the gap.", "Counting from the valence-band top, the study from r²SCAN's energies, in the same gap, has (+1/0) shallow, under 0.01 eV from the conduction-band bottom by a hydrogen-like model.", "At a charge of +1, it has 3 Bi at 2.35 to 2.64 Å and 1 O at 2.82 Å, where O had 3 Bi at 2.12 to 2.38 Å and 1 O at 2.79 Å.", "In HSE06 some of the charge is in a band at a charge of 0, so that state is left out.", "At a charge of −1 the extra electrons spread widely from each of the search's usual starting structures that settled in PBEsol, whose conduction band lies too low. So four distorted starting structures were relaxed again at a k-point where that band lies 0.43 eV higher. None gave a settled structure with those electrons localised in the gap. A DX centre isn't ruled out.", "These further numbers aren't settled. A state at a charge of 0 isn't counted, since some of the charge is in a band. If it is counted, then by HSE06's own states, at +1 and 0, (+1/0) lies 0.46 eV inside the conduction band. The energy of so spread an electron depends on the cell. At its one k-point, the perfect crystal's lowest empty level lies 0.61 eV above the conduction-band bottom, and the electron gains up to 0.13 eV by exchange with itself.", "The remaining notes are on the crystal's structure and ground state.", "The crystal lies 8 meV per atom above another structure of this formula, a measured one (COD 1526458) in space group P2_1/c.", "Without spin–orbit coupling, a wide gap in r²SCAN of an oxide of Bi is typically within about 10% of the measured edge of absorption."]}, "run_times": {"this_property": ["Our DFT code, r²SCAN single point (20 atoms, 24 k-points): 14 s on 4 vCPUs (AMD EPYC).", "Our DFT code, HSE06 single point (20 atoms, 36 k-points): 66 s on 16 vCPUs (AMD EPYC).", "Our DFT code, r²SCAN single point with band energies (20 atoms, 54 k-points, bands at 4 k-points): 16 s on 4 vCPUs (AMD EPYC).", "Our DFT code, r²SCAN DFPT Γ-point phonons, permittivity and Born charges with their ground state (20 atoms, 48 k-points, further k-points of its own for the field's response): 80 s on 16 vCPUs (AMD EPYC).", "pydefect, finite-size charge corrections, 11 runs: 2 to 3 s each on 4 vCPUs, summing to 25 s.", "Its runs, timed or not, include those on the perfect crystal, and the semilocal search for the defect's structures."]}}